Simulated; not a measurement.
{"formula": "TbTe3", "space_group": "Cmcm", "property": "band gap", "method": {"name": "HSE06, without phonons or spin–orbit coupling", "program": "our DFT code", "known_error": "In our tests HSE06 closed several narrow gaps, of up to 0.3 eV, and an optical one of 0.75 eV. A zero can also be false where the real crystal has a lower symmetry."}, "notes": ["The calculation keeps the crystal's symmetry, so it could miss a gap that needs orbitals or charges to order, or atoms to pair.", "The remaining notes are on the crystal's structure and ground state.", "Tb is calculated as trivalent, with its 4f electrons held in the core, so their moment and levels are left out. Its PAW file is pslibrary's, regenerated with an added f projector that was set by agreement with VASP.", "The ground state's values with spin–orbit coupling are our DFT code's without it, plus the changes that VASP finds in r²SCAN, since our DFT code can't add it with our PAW files that hold 4f electrons in the core."], "values": {"band_gap_eV": 0.0}, "structure": {"cell": {"a": 4.275, "b": 25.722, "c": 4.359}, "sites": [["Tb", "4c", 0, 0.17, 0.25], ["Te", "4c", 0, 0.2942, 0.25], ["Te", "4c", 0, 0.5727, 0.25], ["Te", "4c", 0, 0.9271, 0.25]], "relaxed_in": "r²SCAN+rVV10", "starting_structure": "a calculated one from the Materials Project"}, "ground_state": {"method": "r²SCAN+rVV10", "program": "our DFT code", "energy_above_hull_meV_per_atom": 0, "band_gap_eV": 0.0, "band_gap_with_spin_orbit_eV": 0.0, "magnetic_order_without_4f_moments": "none"}, "run_times": {"this_property": ["Our DFT code, HSE06 single point with band energies (8 atoms, 100 k-points, bands at 8 k-points): 4.9 min on 16 vCPUs (AMD EPYC)."]}}